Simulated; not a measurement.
{"formula": "Bi2Se3", "space_group": "R-3m", "property": "sound speeds, the Debye temperature, and rough estimates of the thermal conductivity", "method": {"name": "Christoffel's equation for sound, starting from the crystal as relaxed in revTPSS", "program": "VASP 6.6.1", "run_in": "revTPSS", "by_quantity": ["Debye temperature, longitudinal speed of sound, transverse speed of sound: revTPSS, from the elastic constants"], "in_general": "The elastic constants, from strained cells in the ground state's own method, give the speeds and the Debye temperature. Cahill's model gives the conductivity of a glass, and Slack's formula a rough one for the crystal, with no scattering calculated and the anharmonicity guessed from Poisson's ratio. In our test on 51 measured crystals, with r²SCAN's elastic constants, Slack's was typically off by a factor of 2.6, either way. The ground state's own program gives the stresses. Our own scripts fit the elastic constants to them, and apply the published formulas.", "caveats": ["revTPSS has no long-range dispersion forces, so any speed that rests on contacts between neutral layers, chains or molecules is unsure."]}, "notes": ["revTPSS has no long-range dispersion forces, so any speed that rests on contacts between neutral layers, chains or molecules is unsure."], "values": {"longitudinal_sound_speed_of_a_polycrystal_in_km/s": 2.29, "shear_sound_speed_of_a_polycrystal_in_km/s": 1.4, "Debye_mean_of_the_sound_speeds_in_km/s": 1.43, "highest_sound_speed_in_any_direction_in_km/s": 3.11, "lowest_sound_speed_in_any_direction_in_km/s": 1.07, "acoustic_impedance_of_a_polycrystal_in_MRayl": 16.8, "Debye_temperature_from_the_elastic_constants_in_K": 137, "least_lattice_thermal_conductivity_at_300_K_by_Cahill's_model_in_W/(m_K)": 0.29, "lattice_thermal_conductivity_at_300_K_by_Slack's_formula_in_W/(m_K)": 2.3}, "structure": {"cell": {"a": 4.139, "c": 29.912}, "sites": [["Bi", "6c", 0, 0, 0.3982], ["Se", "3a", 0, 0, 0], ["Se", "6c", 0, 0, 0.2159]], "relaxed_in": "revTPSS", "starting_structure": "a measured one from the Crystallography Open Database"}, "notes_on_the_results": {"notes": ["Sound, from the elastic constants by VASP's revTPSS: in a polycrystal 2.29 km/s lengthwise and 1.40 in shear, from a bulk modulus of 19.4 GPa, a shear modulus of 14.3 GPa and a density of 7.35 g/cm³. Its acoustic impedance is 16.8 MRayl.", "The three waves' speeds in km/s are 3.08, 1.92 and 1.09 along a; 1.41, 1.21 and 1.21 along c. Over all directions they range from 1.07 to 3.11.", "Debye temperature: 137 K, from a mean speed of 1.43 km/s, which is over the single crystal's directions and weights the slowest waves most.", "Cahill's model gives 0.29 W/(m K) at 300 K for the conductivity that its lattice would have as a glass, which is roughly the least that it could have.", "Slack's formula gives 2.3 W/(m K) at 300 K, for 5 atoms in the primitive cell and a Grüneisen parameter of 1.30, which is only guessed from Poisson's ratio, 0.20. No scattering of phonons was calculated."]}, "run_times": {"this_calculation": ["The learned potential PET-OMat, finite-difference Hessian to precondition DFT's relaxation, 5 runs (5 atoms): 9 to 10 s each on 4 vCPUs (AMD EPYC), summing to 49 s.", "VASP, revTPSS relaxation in a fixed cell for the elastic constants, 5 runs (5 atoms, 432 k-points): from 1.7 min (2 steps) to 4.4 min (3 steps) on 16 vCPUs, summing to 17 min.", "VASP, revTPSS single point for the elastic constants (5 atoms, 432 k-points): 90 s on 4 vCPUs (Intel Xeon).", "Together these used 4.6 vCPU-hours."]}}